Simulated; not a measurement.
{"formula": "KCuF3", "space_group": "I4/mcm", "property": "refractive index and optical absorption", "method": {"name": "r²SCAN by independent particles, moved to HSE06's gap, without excitons, local fields, phonons or spin–orbit coupling", "program": "dft", "known_error": "We have no test on magnets, and in our tests on 54 other crystals with direct gaps over 1.2 eV, it missed the refractive index measured below the gap by 3% on average."}, "notes": ["The onsets share the error of HSE06's gap. In our tests on 44 magnetic insulators of 3d metals, HSE06 missed the measured gap, mostly an edge of absorption, by 0.7 eV on average, and was usually too wide.", "The remaining notes are on the crystal's structure and ground state.", "r²SCAN can choose the wrong magnetic order, or give one to a crystal that really has none."], "caution": "Some of these results are doubtful; see the notes after them.", "values": {"refractive_index_at_long_wavelengths": 1.65, "electronic_permittivity": 2.71, "refractive_index_at_589_nm": 1.69, "refractive_index_at_589_nm_by_polarisation": {"across c": 1.71, "along c": 1.66}, "birefringence_at_long_wavelengths": 0.026, "birefringence_at_589_nm": 0.043, "abbe_number": 17, "onset_of_direct_absorption_at_1_per_μm_eV": 4.47, "onset_above_band_gap_eV": 0.04, "onset_of_direct_absorption_at_10_per_μm_eV": 4.47, "direct_absorption_at_589_nm_per_μm": 0, "efficiency_of_an_ideal_solar_cell_0.5_μm_thick_by_direct_absorption_percent": 0.0}, "structure": {"cell": {"a": 5.828, "c": 7.812}, "sites": [["K", "4a", 0, 0, 0.25], ["Cu", "4d", 0, 0.5, 0], ["F", "4b", 0, 0.5, 0.25], ["F", "8h", 0.2287, 0.7287, 0]], "relaxed_in": "r²SCAN", "starting_structure": "a measured one from the Crystallography Open Database"}, "ground_state": {"method": "r²SCAN", "program": "dft", "energy_above_hull_meV_per_atom": 0, "magnetic_order": "antiferromagnetic"}, "notes_on_the_results": {"notes": ["Every transition is moved up by 3.12 eV, which makes the least direct gap 4.47 eV, as in HSE06. The band gap in HSE06 is 4.43 eV, and without phonons nothing is absorbed between the two.", "The transition across r²SCAN's least direct gap is weak: its Kane energy 2|p|²/m is 0.16 eV, as a mean over polarisations (0.24 across c and 0.00 along c). No transition at that point up to 3.0 eV higher has a mean Kane energy of 1 eV. But absorption is strong just above that gap, so the transition across the least direct gap doesn't describe the edge.", "Some polarisation reaches 1 per μm at 4.47 eV, and at 4.59 eV all of them do, a spread of 0.12 eV. By axis, it is first reached at 4.47 eV across c and 4.59 eV along c.", "Up to 11 eV, the mean ε₂, smoothed, has 5 peaks, of which the lowest in energy and the most prominent are 7.2 at 4.7 eV, 2.3 at 5.3 eV, 0.43 at 8.0 eV and 1.0 at 9.4 eV.", "The shift exceeds the gap that it corrects, so the strength of the absorption near the edge is uncertain. Where that absorption is strong, the index is uncertain too, even at long wavelengths. In a magnet one shift for all transitions is crude, and those within an ion's own shell, which colour many such crystals, are missing.", "The remaining notes are on the crystal's structure and ground state.", "Without a U, the gap in r²SCAN of a compound with moments on an open d shell can be several times too narrow."]}, "run_times": {"this_property": ["HSE06 single point with band energies (20 atoms, 32 k-points, bands at 2 k-points, spin-polarised): 44 s on 16 vCPUs (AMD EPYC).", "r²SCAN single point with independent-particle optics, 2 runs (20 atoms, 150 k-points, spin-polarised): 30 s (1 k-point for the optics, 26 empty bands) and 5.2 min (59 empty bands) on 16 vCPUs (AMD EPYC).", "Together these used 1.7 vCPU-hours."]}}